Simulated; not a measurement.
{"film": "amorphous Ga–Zn oxide (Ga:Zn = 1:2)", "defect": "one added H", "method": "Plane-wave PAW DFT in VASP 6.6.1, with the potentials In_d, Ga_d_GW, Zn, O and H, at 450 eV, in a periodic amorphous cell of about 72 metal atoms, made self-consistent at the one k-point (¼, ¼, ¼). Each run begins with a rough one in PBEsol, which in a charged cell gives a BRMIX warning, as it starts from neutral atoms. Every run is a single point at a structure that r²SCAN relaxed in our DFT code, in a cell that a learned potential had quenched. A defect's structure is a minimum from a search about one site. It needn't be the lowest there, nor its charge the stable one. The cell has one defect for about 100 O, and a uniform background cancels any charge. Its O are matched to the perfect film's by the least movement, which also names any vacant site, and a distance from the defect is from the nearest of that site and its H. r²SCAN and LAK are meta-GGAs, and HSE06 is a screened hybrid. A shift is a core electron's binding energy, as XPS sees it, less its element's mean in the perfect cell. An initial-state shift has no hole, and is that of the depth of r²SCAN's 1s level, for the metals too. A shift with the hole comes from the cost in total energy of taking an electron from one atom's O 1s, In 3d, Ga 2p or Zn 2p shell and out of the cell, while the valence electrons relax, without spin, and the atoms and the other core electrons are held. That cost less the 1s level's depth is set against its mean over eight O, or two atoms of that metal, drawn at random from the perfect cell, and the difference is added to the initial-state shift. A defect's cell is aligned with the perfect one on the levels of the half of the atoms that lie furthest from the defect. The atoms described are any hydroxyl's O, the nearest metal to any H on metal and, where electrons are trapped, the nearby metal or pair of metals whose spheres gain most s electrons in r²SCAN. Beside an H, those must also match the metals that hold the electrons in our DFT code. If that leaves no O or no metal, the most changed one is added, which is that within 4 Å whose 1s level the defect moves most, up or down. In, Ga and Zn count as bonded to O within 2.65, 2.35 and 2.5 Å, and to H within 2.45, 2.2 and 2.25, and H to O within 1.3.", "film's_making": "The film is modelled by 7 cubic, periodic and stoichiometric cells of 156 atoms, with no surface and no hydrogen of their own. A learned potential cooled each from a melt, at 30 K/ps from 1,900 to 700 K, at no pressure. Most compositions were cooled more slowly, but those like this one then tend to crystallise. 1 more of this film's cells was dropped for beginning to crystallise. r²SCAN relaxed the cells to zero pressure, though a cube keeps a shear stress of about 1 GPa, and aged them: it put a vacancy (neutral, and +2) or a proton at each O, or a hydride beside each metal atom, relaxed, undid that and relaxed again, and kept any form that was over 0.04 eV lower with no O–O or metal–metal bond. A wider search can still find lower ones. A sputtered or ALD film isn't made so, and its structure may differ.", "known_errors": "An initial-state shift can have the wrong sign beside a defect: in our first 450 or so defects, r²SCAN's hole added 0.4 to 1.0 eV at a hydroxyl, and took 0.3 to 1.0 eV from a metal with trapped electrons, 0.2 ± 0.1 from a hydride's metal and 0.1 ± 0.2 from an O beside a vacancy. Beside a charged defect that was alone, with no free carriers, the shifts would be roughly 0.2 eV higher for each positive charge and lower for each negative one, which can be 100% of them, and that isn't added. The few drawn atoms leave the zero of the shifts with a hole unsure by about 0.04 eV, or 8% of a shift of 0.5 eV. In five defects' cells, a cutoff of 600 eV or four k-points moved r²SCAN's shifts by at most 0.01 eV, or 2% of their mean size. Between gases, such shifts were within about 5% of those of PySCF with all electrons, though each metal had only two or three gases. No larger cell was tried, and no second code has repeated a film.", "lab_check": "Against hydroxyls' measured O 1s shifts in eight crystalline hydroxides and oxyhydroxides, r²SCAN's were 14% (0.16 eV) off on average, mostly too small, which passes our bar of 25%. LAK's and HSE06's were 12% off. In amorphous InGaZnO₄, ZnGa₂O₄ and ZnAl₂O₄, seven separations of O 1s from a metal's line, less the same in that metal's own oxide, were 92% (0.23 eV) off in r²SCAN, which misses that bar, though the sources themselves scatter by 0.1 to 0.3 eV. The shifts of metal–metal bonds in GaSe and InSe had the right sign and were 33% too small, but are too few for a test. No shift at a vacancy or a hydride was checked.", "series": "XPS shifts: added H atoms in amorphous Ga–Zn oxide (Ga:Zn = 1:2)", "cell": {"name": "cell 4, site 120", "atoms_with_no_defect": "Ga24 Zn48 O84", "side_Å": 12.56, "film's_density_g/cm³": 5.14}, "charge": "−1", "hydrogen_is": "H on metal", "atoms_within_4_Å_of_the_defect_or_described_below,_by_their_numbers_in_this_cell,_xyz_in_Å": "H 156: 0.00 0.00 0.00; Zn 26: -1.31 0.45 0.84; Zn 54: -0.01 -1.44 -0.87; O 110: 0.69 2.09 -1.37; O 137: 0.38 -1.16 2.46; Zn 29: 0.97 0.67 2.62; O 127: 0.00 -1.03 -2.71; O 116: 1.45 -2.56 -0.07; O 103: -2.55 1.48 -0.31; O 86: -1.68 -2.49 -0.57; O 120: -0.90 1.38 2.58; O 96: 2.22 1.64 1.47; Zn 69: -1.13 2.70 -1.16; Ga 14: 1.78 -2.00 1.67; O 106: -2.51 -0.86 1.77; Ga 17: 1.88 2.66 -0.04; Ga 9: -2.29 -2.56 1.17; Zn 39: -1.78 -0.16 3.43; O 126: 3.76 -0.67 -0.71; Zn 68: -0.58 0.26 -3.85; Zn 31: 3.80 0.35 0.92; Ga 22: 2.06 2.06 -2.71", "about_this_form": ["This form came from a search for H on metal, which usually isn't the lowest at this charge: in r²SCAN a hydroxyl beside a metal–metal bond is often lower."], "atoms": [{"line": "O 1s of atom 137", "is": "the most changed O within 4 Å", "neighbours_(and_how_many_O_each_metal_has)": "Ga at 1.82 Å (4 O), Zn at 1.93 Å (4 O), Zn at 2.10 Å (5 O)", "from_the_defect_Å": 2.74, "in_the_perfect_film": "Ga at 1.87 Å (4 O), Zn at 2.01 Å (4 O), Zn at 2.06 Å (4 O), Zn at 2.12 Å (5 O)", "moved_from_there_Å": 1.52, "initial-state_shift_in_r²SCAN_eV": -0.78, "of_which_the_change_from_the_perfect_film_eV": -0.81, "shift_with_the_hole_eV": {"r²SCAN": -0.86, "LAK": -0.86, "HSE06": -0.85}}, {"line": "Zn 2p of atom 26", "is": "the nearest metal to an H on metal", "neighbours": "O at 1.99, 2.00 and 2.02 Å; H at 1.61 Å; nearest metal Zn at 2.70 Å", "from_the_defect_Å": 1.61, "in_the_perfect_film": "O at 1.91, 2.00, 2.01 and 2.03 Å; nearest metal Zn at 2.71 Å", "moved_from_there_Å": 0.17, "initial-state_shift_in_r²SCAN_eV": 0.36, "of_which_the_change_from_the_perfect_film_eV": 0.17, "shift_with_the_hole_eV": {"r²SCAN": 0.07, "LAK": 0.06, "HSE06": 0.04}}], "other_atoms_within_4_Å": {"columns": "the atom (and its neighbours), its distance from the defect in Å, its initial-state shift in r²SCAN, and the change in that from the perfect film, in eV", "rows": ["Zn 54 (3 O and 1 H, was 4 O) 1.68 -0.17 0.01", "O 110 (Ga2Zn) 2.59 0.24 -0.01", "Zn 29 (4 O, was 5 O) 2.87 -0.49 -0.25", "O 127 (Zn3) 2.89 -0.81 -0.22", "O 116 (GaZn3) 2.94 -0.10 -0.21", "O 103 (GaZn3, was GaZn2) 2.96 0.19 -0.02", "O 86 (Ga2Zn) 3.06 -0.21 -0.07", "O 120 (Zn4) 3.06 -0.36 -0.18", "O 96 (GaZn3) 3.13 0.45 0.14", "Zn 69 (4 O) 3.15 0.03 0.06", "Ga 14 (4 O) 3.16 -0.40 -0.89", "O 106 (GaZn3) 3.19 -0.19 -0.17", "Ga 17 (4 O) 3.26 0.31 0.10", "Ga 9 (4 O) 3.63 -0.41 -0.08", "Zn 39 (4 O) 3.87 -0.17 -0.20", "O 126 (Zn3) 3.89 -0.80 -0.30", "Zn 68 (3 O) 3.90 0.37 -0.14", "Zn 31 (4 O) 3.92 -0.34 -0.30", "Ga 22 (4 O) 3.98 0.26 -0.02"]}, "initial-state_shifts_in_r²SCAN_of_the_cell's_84_O": {"mean_change_from_the_perfect_film_of_the_10_within_4_Å_eV": -0.19, "greatest_eV": {"here": 1.04, "at_the_same_sites_in_the_perfect_film": 0.81}, "number_over_+0.8_eV": {"here": 2, "at_the_same_sites_in_the_perfect_film": 1}}, "rough_addition_to_the_shifts_beside_the_defect_if_it_were_alone,_with_no_background_or_free_carriers,_as_a_point_charge_in_the_film's_calculated_static_permittivity_eV": -0.25, "mean_seconds_for_one_hole_on_16_vCPUs,_with_the_last_two_starting_from_r²SCAN's_orbitals": {"the start in PBEsol": 402, "r²SCAN": 350, "LAK": 388, "HSE06": 2748}, "run_times": ["r²SCAN ground state, with core levels and field gradients, in VASP, 2 runs (156 to 157 atoms): 416 to 521 s each on 16 vCPUs (AMD EPYC, Intel Xeon).", "single points with a core hole in r²SCAN, then LAK, then HSE06, in VASP, 2 runs (157 atoms): 3,857 to 3,927 s each on 16 vCPUs (AMD EPYC).", "LAK ground state, with core levels and field gradients, in VASP (157 atoms): 540 s on 16 vCPUs (Intel Xeon).", "HSE06 ground state, with core levels and field gradients, in VASP (157 atoms): 3,117 s on 16 vCPUs (AMD EPYC)."]}